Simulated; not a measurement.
{"formula": "YNiRh4Ga2", "space_group": "P4/mmm", "property": "orbital make-up of the electronic states", "method": {"name": "r²SCAN, with Löwdin's projections of the states", "program": "our DFT code", "known_error": "In our tests on 61 crystals, our DFT code and VASP agreed within 0.05 eV on a centre and 1 point on a share nine times in ten, but another choice of orbitals often changes a share by 10 to 60% of itself, and typically moves a centre by 0.1 eV, or by 0.3 for an early metal's d and 0.7 for a metal's p."}, "notes": ["Our DFT code projects the states on free atoms' orbitals, made orthogonal by Löwdin's method, and our own script averages over energy, so counts and shares are approximate.", "A shell's centre is the mean energy of the middle 80% of its filled states, over all its element's atoms, and its marks are the means around their 10% and 90% points. Its count includes its share of the bonds, so a formally empty shell has one too.", "Energies are from the Fermi level, and states are counted down to −12 eV, or −17 for Y 4d, Ga 4s and Ga 4p. A shell may have gaps between its marks, so its centre is a mean and needn't be a level. Weight in a distant band can pull a mark far out, and the centre too.", "Densities of states are of both spins, and are converged to about 5%, except beside narrow peaks and in dips. Those at the Fermi level are averaged over about 0.1 eV, so beside a steep edge they take in its tail.", "The rest of the states lies in shells that aren't named, such as most elements' outer s, or in no orbital, as between the atoms. Most metals' empty p shells aren't projected on, so their neighbours' counts and shares take in part of that weight.", "The d shell of Y is wide enough to take in part of the neighbours' states, so its weight in the filled states and at the Fermi level can be too high.", "The remaining notes are on the crystal's structure and ground state.", "r²SCAN can give a metal moments that are too large, or that the real one lacks, and can choose the wrong order."], "structure": {"cell": {"a": 4.317, "c": 6.296}, "sites": [["Y", "1a", 0, 0, 0], ["Ni", "1d", 0.5, 0.5, 0.5], ["Rh", "4i", 0, 0.5, 0.2764], ["Ga", "1b", 0, 0, 0.5], ["Ga", "1c", 0.5, 0.5, 0]], "relaxed_in": "r²SCAN", "starting_structure": "a calculated one from the Open Quantum Materials Database"}, "values": {"filled_shells": {"Y 4d": {"electrons_per_atom": 2.2, "centre_eV": -3.14, "lower_mark_eV": -6.6, "upper_mark_eV": -1.0}, "Ni 3d": {"electrons_per_atom": 8.6, "centre_eV": -2.16, "lower_mark_eV": -4.1, "upper_mark_eV": -0.7}, "Rh 4d": {"electrons_per_atom": 8.4, "centre_eV": -2.55, "lower_mark_eV": -4.5, "upper_mark_eV": -0.9}, "Ga 4s": {"electrons_per_atom": 1.1, "centre_eV": -7.05, "lower_mark_eV": -8.4, "upper_mark_eV": -1.9}, "Ga 4p": {"electrons_per_atom": 2.1, "centre_eV": -3.5, "lower_mark_eV": -5.4, "upper_mark_eV": -1.0}}, "states_at_the_fermi_level_per_eV_per_atom": 0.25, "mean_states_per_eV_per_atom_in_ranges_from_the_fermi_level": {"−1.5 to 0 eV": 1.03, "−0.3 to 0 eV": 0.39, "0 to 0.3 eV": 0.41, "0 to 1.5 eV": 0.43}, "shares_at_the_fermi_level_percent": {"Rh 4d": 56, "Ni 3d": 20, "Ga 4p": 12, "Y 4d": 6, "Ga 4s": 1, "the rest": 5}, "states_at_the_fermi_level_per_eV_per_atom_of_its_element": {"Y 4d": 0.12, "Ni 3d": 0.39, "Rh 4d": 0.27, "Ga 4s": 0.008, "Ga 4p": 0.12}}, "ground_state": {"method": "r²SCAN", "program": "our DFT code", "energy_above_hull_meV_per_atom": 50, "magnetic_order": "antiferromagnetic"}, "notes_on_the_results": {"notes": ["Within 1.5 eV of the Fermi level the density of states, per eV and atom and averaged over about 0.1 eV, is highest (1.75) at −1.20 eV. Within 1.5 eV of the Fermi level it is lowest (0.22) at +0.05 eV."]}, "run_times": {"this_property": ["Our DFT code, r²SCAN single point with density of states (16 atoms, 192 k-points, 1,350-point k-mesh for the density of states, spin-polarised): 42 s on 16 vCPUs (AMD EPYC)."]}}